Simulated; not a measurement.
{"formula": "ZnAs2", "space_group": "P4_32_12", "property": "point defect", "of": {"defect": "Te on As's site", "site": ["As", "8b", 0.004, 0.9796, 0.8736]}, "method": {"name": "r²SCAN supercell at one k-point, searched from several starting structures in PBEsol, corrected for its size, and set against HSE06's band edges", "program": "VASP 6.6.1, with our DFT code for the band edges and the permittivity, and pydefect 0.10.1 for the correction"}, "notes": ["Charges from +1 to −1 were calculated, in a supercell of 96 atoms whose images lie 10.8 Å apart. There, at one mean-value k-point, away from Γ, VASP relaxed eleven defect structures with PBEsol, and then, with r²SCAN, the best at each charge that the defect held. A relaxation stops, often at its first step in the second functional, once it is predicted to gain under 4 meV more in the first or 8 meV in the second, and that gain is counted. One that runs out of steps may have up to 50 meV left. The size correction (after Kumagai and Oba) uses a static permittivity of 11.2 to 12.0 by axis. Of two sites it is on the one that is lowest at a charge of +1, by 0.02 eV in PBEsol. Its other charges were started only there, and on another site its levels may differ.", "Only the nearest neighbours are listed, so longer bonds may be left out.", "The remaining notes are on the crystal's structure and ground state.", "The gap in r²SCAN is typically 20 to 30% too narrow, by our tests."], "caution": "Some of these results are doubtful; see the notes after them.", "structure": {"cell": {"a": 5.378, "c": 19.338}, "sites": [["Zn", "8b", 0.14, 0.3498, 0.1983], ["As", "8b", 0.004, 0.9796, 0.8736], ["As", "8b", 0.1728, 0.6886, 0.4455]], "relaxed_in": "r²SCAN", "starting_structure": "a guess, made by putting other elements into another crystal's structure, and relaxing or resizing it with learned potentials"}, "values": {"host_band_gap_eV": 1.73, "stable_charges": [1, 0], "further_charges_may_be_stable": true, "transition_levels": [{"charges": "+1/0", "above_valence_band_eV": 1.48, "below_conduction_band_eV": 0.25}], "formation_energy_with_fermi_level_at_valence_band_top_eV": {"+1": 0.23, "0": 1.72}, "formation_energy_with_fermi_level_in_mid_gap_eV": 1.1, "growth_for_these_energies": {"favours_the_defect": "most", "chemical_potentials_from_elements_at_0_K_eV": {"Te": -0.48, "As": 0.0}, "in_equilibrium_with": ["elemental As", "solid ZnTe from the Materials Project"]}, "unpaired_electrons": {"+1": 0, "0": 1}}, "ground_state": {"method": "r²SCAN", "program": "our DFT code", "energy_above_hull_meV_per_atom": 0, "magnetic_order": "none"}, "notes_on_the_results": {"notes": ["Aligned by the mean electrostatic potential, HSE06's valence-band top lies 0.19 eV below r²SCAN's, and its conduction-band bottom 0.21 eV above r²SCAN's, whose gap is 1.33 eV with the supercell's settings. Unless it is said below, a deep level stays put while those edges move, so its depth changes by that edge's shift.", "At a charge of 0 the electron has a wide orbital made of the band's own states, so that electron's energy is counted from the conduction-band bottom, and moves with it from r²SCAN to HSE06.", "At a charge of +1, it has 2 As at 2.58 to 2.65 Å and 2 Zn at 2.68 to 2.72 Å, where As had 2 As at 2.40 to 2.45 Å and 2 Zn at 2.47 Å. At a charge of 0, with one unpaired electron, it has 2 As at 2.64 Å and 2 Zn at 2.66 to 2.71 Å, where As had 2 As at 2.40 to 2.45 Å and 2 Zn at 2.47 Å.", "The following capture's numbers are only for information, and aren't settled, since a carrier has a wide orbital, which so small a cell confines. At a charge of 0 the defect can capture a hole from the valence-band top, which frees 1.48 eV. The atoms then move, by 1.3 amu^½ Å in mass-weighted distance, and give 0.05 eV to phonons, so the emission peaks at 1.43 eV. They relax too little within the cell for the phonons' energy to be told from noise, but by a classical estimate the band is 0.12 eV wide at half its height at 300 K. As it came, that energy is 22 meV, for a Huang–Rhys factor of 2.4, which is only for information. The two states' parabolas cross 9.7 eV up, which is the classical barrier to capture without light. Any error in HSE06's gap passes into these energies.", "At a charge of −1 the extra electrons spread widely from each of the search's usual starting structures that settled in PBEsol, whose conduction band lies too low. So four distorted starting structures were relaxed again at a k-point where that band lies 0.27 eV higher. The lowest structure that kept those electrons localised gave no such state back at the usual k-point, with its atoms held. A DX centre isn't ruled out.", "These further numbers aren't settled. A state at a charge of −1 isn't counted, since a carrier is too loosely held for this method to be trusted on its energy. If it is counted, then by r²SCAN's own states, at +1, 0 and −1, (0/−1) lies 0.05 eV below the conduction-band bottom. A carrier in a wide orbital is counted from its band edge there, and moves with it from r²SCAN to HSE06. The energy of so spread an electron depends on the cell. At its one k-point, the perfect crystal's lowest empty level lies 0.02 eV above the conduction-band bottom.", "Another form of this crystal is 4 meV per atom lower, so this one may be unstable to a distortion that this supercell can't hold."], "on_the_method": {"known_error": "Twenty donors' levels were 0.15 eV from measured ones on average, but the seven deeper than 0.1 eV were 0.4 off and the worst 1.4; formation energies were 0.5 eV off for Schottky and Frenkel pairs, nearly all in halides, and a like calculation of neutral oxygen vacancies was 0.8 eV off."}}, "run_times": {"this_property": ["Our DFT code, r²SCAN single point (24 atoms, 18 k-points): 18 s on 4 vCPUs (AMD EPYC).", "Our DFT code, HSE06 single point with band energies (24 atoms, 36 k-points, bands at 2 k-points): 3.9 min on 32 vCPUs (AMD EPYC).", "Our DFT code, r²SCAN single point with band energies (24 atoms, 36 k-points, bands at 4 k-points): 36 s on 4 vCPUs (AMD EPYC).", "Our DFT code, r²SCAN DFPT Γ-point phonons, permittivity and Born charges with their ground state (24 atoms, 50 k-points, 144-point k-mesh for the density and further k-points of its own for the field's response): 5.0 min on 16 vCPUs (AMD EPYC).", "pydefect, finite-size charge corrections, 14 runs: 2 to 4 s each on 4 vCPUs (AMD EPYC), summing to 39 s.", "Its runs, timed or not, include those on the perfect crystal, and any on an element, but not those behind its hull of competing phases."]}}